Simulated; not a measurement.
{"series": "The ions of ScCl₃₋ₙ(NHMe)ₙ, in the gas", "what_changes": "the number of Cl ligands that NHMe replaces, n", "about": "These values are gathered from the members' own records, and the series may have further members that aren't given here. A pair of members is compared in the methods that have both. The methods disagree on it if two put it in opposite orders, each by more than any stated margin, and it's otherwise too close to tell if one is within that margin. Signs are counted likewise. A percentage is null where the mean size is within the margin. Agreement between methods doesn't show that they're right.", "quantities": [{"quantity": "the vertical ionisation energy, in eV", "methods_and_checks": ["Single points in PySCF, in a triple-zeta basis with diffuse functions (quadruple zeta for CCSD(T)), on ωB97X-D3(BJ) structures, with a shared spin–orbit shift and, unless the value is vertical, zero-point energy. A member may never have been made. The check that follows covers only the members that are marked as within it. On 24 measured vertical ionisation energies of transition metals' compounds (d⁰ and d¹⁰ halides and oxides, metallocenes and two carbonyls), ωB97M-V is off by a mean of 0.22 eV (2.3%), which passes the limit of 5% that was set beforehand, as do its trends."], "members": [{"member": "ScCl3", "ωB97M-V": 11.67, "PBE0-D3(BJ)": 11.17, "r²SCAN-D4": 10.9, "B2GP-PLYP-D3(BJ)": 11.5, "CCSD(T)": 11.76}, {"member": "ScCl2(NHMe)", "ωB97M-V": 9.42, "PBE0-D3(BJ)": 9.29, "r²SCAN-D4": 9.22, "B2GP-PLYP-D3(BJ)": 9.44, "CCSD(T)": 9.52}, {"member": "Sc(NHMe)3", "ωB97M-V": 8.14, "PBE0-D3(BJ)": 7.57, "r²SCAN-D4": 7.23, "B2GP-PLYP-D3(BJ)": 8.13, "CCSD(T)": 8.22}], "agreement": {"margin": 0.05, "all methods": {"on_each_member's_sign": {"agree": 3, "disagree": 0}, "on_each_pair's_order": {"agree": 3, "disagree": 0}}, "PBE0-D3(BJ) against ωB97M-V": {"on_each_member's_sign": {"agree": 3, "disagree": 0}, "on_each_pair's_order": {"agree": 3, "disagree": 0}, "mean_difference": -0.4, "mean_absolute_difference_as_percent_of_the_mean_size": 4.1, "mean_absolute_difference_in_changes_between_members_as_percent_of_their_mean_size": 12.5}, "r²SCAN-D4 against ωB97M-V": {"on_each_member's_sign": {"agree": 3, "disagree": 0}, "on_each_pair's_order": {"agree": 3, "disagree": 0}, "mean_difference": -0.627, "mean_absolute_difference_as_percent_of_the_mean_size": 6.4, "mean_absolute_difference_in_changes_between_members_as_percent_of_their_mean_size": 20.1}, "B2GP-PLYP-D3(BJ) against ωB97M-V": {"on_each_member's_sign": {"agree": 3, "disagree": 0}, "on_each_pair's_order": {"agree": 3, "disagree": 0}, "mean_difference": -0.0533, "mean_absolute_difference_as_percent_of_the_mean_size": 0.7, "mean_absolute_difference_in_changes_between_members_as_percent_of_their_mean_size": 5.4}, "CCSD(T) against ωB97M-V": {"on_each_member's_sign": {"agree": 3, "disagree": 0}, "on_each_pair's_order": {"agree": 3, "disagree": 0}, "mean_difference": 0.09, "mean_absolute_difference_as_percent_of_the_mean_size": 0.9, "mean_absolute_difference_in_changes_between_members_as_percent_of_their_mean_size": 0.6}}}, {"quantity": "the adiabatic ionisation energy, in eV", "methods_and_checks": ["Single points in PySCF, in a triple-zeta basis with diffuse functions (quadruple zeta for CCSD(T)), on ωB97X-D3(BJ) structures, with a shared spin–orbit shift and, unless the value is vertical, zero-point energy. A member may never have been made. Each ion has the lowest form that any start reached. Other isomers weren't searched for, and may lie lower. The check that follows covers only the members that are marked as within it. On 23 measured adiabatic ionisation energies of transition metals' compounds (small oxides, carbonyls, Cp compounds and three monofluorides), ωB97M-V is off by a mean of 0.22 eV (2.9%), which passes the limit of 5% that was set beforehand, as do its trends."], "members": [{"member": "ScCl3", "ωB97M-V": 10.93, "PBE0-D3(BJ)": 10.73, "r²SCAN-D4": 10.65, "B2GP-PLYP-D3(BJ)": 10.95, "CCSD(T)": 11.06}, {"member": "ScCl2(NHMe)", "ωB97M-V": 8.7, "PBE0-D3(BJ)": 8.58, "r²SCAN-D4": 8.5, "B2GP-PLYP-D3(BJ)": 8.72, "CCSD(T)": 8.79}, {"member": "Sc(NHMe)3", "ωB97M-V": 7.56, "PBE0-D3(BJ)": 7.41, "r²SCAN-D4": 7.27, "B2GP-PLYP-D3(BJ)": 7.57, "CCSD(T)": 7.67}], "agreement": {"margin": 0.05, "all methods": {"on_each_member's_sign": {"agree": 3, "disagree": 0}, "on_each_pair's_order": {"agree": 3, "disagree": 0}}, "PBE0-D3(BJ) against ωB97M-V": {"on_each_member's_sign": {"agree": 3, "disagree": 0}, "on_each_pair's_order": {"agree": 3, "disagree": 0}, "mean_difference": -0.157, "mean_absolute_difference_as_percent_of_the_mean_size": 1.7, "mean_absolute_difference_in_changes_between_members_as_percent_of_their_mean_size": 2.4}, "r²SCAN-D4 against ωB97M-V": {"on_each_member's_sign": {"agree": 3, "disagree": 0}, "on_each_pair's_order": {"agree": 3, "disagree": 0}, "mean_difference": -0.257, "mean_absolute_difference_as_percent_of_the_mean_size": 2.8, "mean_absolute_difference_in_changes_between_members_as_percent_of_their_mean_size": 2.7}, "B2GP-PLYP-D3(BJ) against ωB97M-V": {"on_each_member's_sign": {"agree": 3, "disagree": 0}, "on_each_pair's_order": {"agree": 3, "disagree": 0}, "mean_difference": 0.0167, "mean_absolute_difference_as_percent_of_the_mean_size": 0.2, "mean_absolute_difference_in_changes_between_members_as_percent_of_their_mean_size": 0.3}, "CCSD(T) against ωB97M-V": {"on_each_member's_sign": {"agree": 3, "disagree": 0}, "on_each_pair's_order": {"agree": 3, "disagree": 0}, "mean_difference": 0.11, "mean_absolute_difference_as_percent_of_the_mean_size": 1.2, "mean_absolute_difference_in_changes_between_members_as_percent_of_their_mean_size": 1.2}}}, {"quantity": "the adiabatic electron affinity, in eV", "methods_and_checks": ["Single points in PySCF, in a triple-zeta basis with diffuse functions (quadruple zeta for CCSD(T)), on ωB97X-D3(BJ) structures, with a shared spin–orbit shift and, unless the value is vertical, zero-point energy. A member may never have been made. Each ion has the lowest form that any start reached. Other isomers weren't searched for, and may lie lower. The check that follows covers only the members that are marked as within it. On 36 measured adiabatic electron affinities of transition metals' compounds (mostly oxides and carbonyls, with only two halides), ωB97M-V is off by a mean of 0.20 eV (9.8%), which passes the limit of 12% that was set beforehand, as do its trends."], "members": [{"member": "ScCl3", "ωB97M-V": 1.92, "PBE0-D3(BJ)": 1.86, "r²SCAN-D4": 1.83, "B2GP-PLYP-D3(BJ)": 1.79, "CCSD(T)": 1.75}, {"member": "ScCl2(NHMe)", "ωB97M-V": 1.1, "PBE0-D3(BJ)": 1.09, "r²SCAN-D4": 1.1, "B2GP-PLYP-D3(BJ)": 0.99, "CCSD(T)": 0.99}, {"member": "Sc(NHMe)3", "note": "In ωB97M-V the anion lies above the neutral and a free electron, so it's at best metastable.", "ωB97M-V": -0.01, "PBE0-D3(BJ)": 0.14, "r²SCAN-D4": 0.2, "B2GP-PLYP-D3(BJ)": 0.08, "CCSD(T)": 0.18}], "agreement": {"margin": 0.05, "all methods": {"on_each_member's_sign": {"agree": 2, "disagree": 0, "too_close_to_tell": 1}, "on_each_pair's_order": {"agree": 3, "disagree": 0}}, "PBE0-D3(BJ) against ωB97M-V": {"on_each_member's_sign": {"agree": 2, "disagree": 0, "too_close_to_tell": 1}, "on_each_pair's_order": {"agree": 3, "disagree": 0}, "mean_difference": 0.0267, "mean_absolute_difference_as_percent_of_the_mean_size": 7.3, "mean_absolute_difference_in_changes_between_members_as_percent_of_their_mean_size": 10.9}, "r²SCAN-D4 against ωB97M-V": {"on_each_member's_sign": {"agree": 2, "disagree": 0, "too_close_to_tell": 1}, "on_each_pair's_order": {"agree": 3, "disagree": 0}, "mean_difference": 0.04, "mean_absolute_difference_as_percent_of_the_mean_size": 9.9, "mean_absolute_difference_in_changes_between_members_as_percent_of_their_mean_size": 15.5}, "B2GP-PLYP-D3(BJ) against ωB97M-V": {"on_each_member's_sign": {"agree": 2, "disagree": 0, "too_close_to_tell": 1}, "on_each_pair's_order": {"agree": 3, "disagree": 0}, "mean_difference": -0.05, "mean_absolute_difference_as_percent_of_the_mean_size": 10.9, "mean_absolute_difference_in_changes_between_members_as_percent_of_their_mean_size": 11.4}, "CCSD(T) against ωB97M-V": {"on_each_member's_sign": {"agree": 2, "disagree": 0, "too_close_to_tell": 1}, "on_each_pair's_order": {"agree": 3, "disagree": 0}, "mean_difference": -0.03, "mean_absolute_difference_as_percent_of_the_mean_size": 15.5, "mean_absolute_difference_in_changes_between_members_as_percent_of_their_mean_size": 18.7}}}, {"quantity": "the peak of the total cross section for ionisation by electrons, in Å²", "methods_and_checks": ["The binary-encounter-Bethe (BEB) model, on PySCF's Hartree–Fock orbitals with its threshold moved to DFT's ionisation energy, or on G₀W₀'s levels from ωB97X-D3(BJ). Both have core potentials beyond Ne. On 1 measured peak cross section of a transition metal's compound, BEB on Hartree–Fock's levels is off by 0.30 Å² (2.0%), but that is too few to judge."], "members": [{"member": "ScCl3", "BEB on Hartree–Fock's levels": 12.2, "BEB on G₀W₀'s levels": 13.6}, {"member": "ScCl2(NHMe)", "BEB on Hartree–Fock's levels": 14.5, "BEB on G₀W₀'s levels": 16.2}, {"member": "Sc(NHMe)3", "BEB on Hartree–Fock's levels": 19.6, "BEB on G₀W₀'s levels": 22.2}], "agreement": {"BEB on G₀W₀'s levels against BEB on Hartree–Fock's levels": {"on_each_member's_sign": {"agree": 3, "disagree": 0}, "on_each_pair's_order": {"agree": 3, "disagree": 0}, "mean_difference": 1.9, "mean_absolute_difference_as_percent_of_the_mean_size": 12.3, "mean_absolute_difference_in_changes_between_members_as_percent_of_their_mean_size": 16.2}}}, {"quantity": "the mean static electronic polarisability, in Å³", "methods_and_checks": ["ωB97M-V without its VV10 term, in PySCF, with all electrons in x2c-TZVPPall and diffuse functions. The polarisability is the electronic part alone, from the dipole in small static fields. The check that follows covers only the members that are marked as within it. On 16 measured polarisabilities (of hydrides, halides, three metallocenes and OsO4), ωB97M-V is off by a mean of 0.31 Å³ (3.6%), which passes the limit of 6% that was set beforehand, as do its trends."], "members": [{"member": "ScCl3", "ωB97M-V": 11.2}, {"member": "ScCl2(NHMe)", "ωB97M-V": 12.6}, {"member": "Sc(NHMe)3", "ωB97M-V": 15.6}]}]}